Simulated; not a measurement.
{"formula": "V(C4O4)F·2H2O", "space_group": "P2_1/c", "property": "altermagnetism and spin splitting", "method": {"name": "r²SCAN+U+rVV10 (U = 1 eV on V)", "program": "dft", "known_error": "Its classing of a given order agreed with a second analysis for all 137 antiferromagnets in our tests, so it is as sure as the calculated order and structure."}, "notes": ["The remaining notes are on the crystal's structure and ground state.", "In our tests on oxides, the gap in r²SCAN with a U missed measured ones by 0.5 eV on average, and was about as often too wide as too narrow.", "r²SCAN+U+rVV10 can choose the wrong magnetic order, or give one to a crystal that really has none."], "values": {"is_altermagnet": false, "largest_spin_moment_within_a_sphere_μB": 1.5, "best_other_order_less_best_altermagnet_meV_per_magnetic_atom": -19}, "structure": {"cell": {"a": 3.851, "b": 10.962, "c": 7.758, "beta": 103.7}, "sites": [["V", "2a", 0, 0, 0], ["H", "4e", 0.1341, 0.2326, 0.9864], ["H", "4e", 0.2139, 0.7016, 0.6849], ["C", "4e", 0.3269, 0.028, 0.3845], ["C", "4e", 0.4718, 0.0842, 0.5573], ["O", "4e", 0.0338, 0.6704, 0.5822], ["O", "4e", 0.1121, 0.067, 0.248], ["O", "4e", 0.434, 0.1862, 0.6223], ["F", "2b", 0.5, 0, 0]], "relaxed_in": "r²SCAN+U+rVV10 (U = 1 eV on V)", "starting_structure": "a measured one from the Crystallography Open Database"}, "ground_state": {"method": "r²SCAN+U+rVV10", "program": "dft", "energy_above_hull_meV_per_atom": 180, "magnetic_order": "antiferromagnetic"}, "notes_on_the_results": {"notes": ["In the calculated order, spins are opposed in all of the V–V pairs at 3.85 Å. The real crystal's pattern can be another.", "It isn't an altermagnet, since a translation takes one spin's atoms to the other's, which makes the two spins' bands the same at every k-point. Of the orders that were searched, the best altermagnet lies 19 meV per V higher. That compares the best order of each sort on the structure and k-points of the search's rougher runs, and so leaves out what each gains by relaxing."]}}